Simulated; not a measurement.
{"formula": "TaMoSe4", "space_group": "P-6m2", "property": "optical response and colour of a metal", "method": {"name": "r²SCAN+rVV10", "program": "dft", "known_error": "In our tests on 21 metals, its reflectance near 633 nm missed the measured one by 4 percentage points in the median, but by 19 to 28 in copper, TiN and AuAl₂, and in an earlier test by 38 in VN."}, "notes": ["The spectrum is that of independent particles, without local fields or spin–orbit coupling. The free electrons' damping isn't calculated, but taken as 0.1 eV. The transitions between bands are smeared by 0.1 eV, and their lifetimes, which would smooth peaks and dips, are left out.", "A reflectance is a flat surface's at normal incidence, and the colour is that of its mirror reflection in daylight. They and ε are means over polarisations. The film is free-standing and has that mean ε, and the sunlight is AM1.5G. The sphere is far smaller than the wavelength, and a value for a range is a mean over photon energy.", "These are the figures of the magnetic order that is given, and can change much with that order. The plasma energy and colour can be far off if the moments are false. Local fields would change ε most for light polarised perpendicular to its layers.", "The lowest plasmon is taken as the first energy at which ε₁ rises through zero with an ε₂ under 2, or under 5 if that zero is sharp. The strongest peak of energy loss can lie far higher. Over 8 eV ε₁ often grazes zero, so the plasmon can be many eV wide, and another zero could have counted. Its energy hasn't been tested against measurement.", "The remaining notes are on the crystal's structure and ground state.", "The magnetic orders were compared without spin–orbit coupling, which is strong on Ta, and can change which is lowest."], "caution": "The crystal's structure or ground state is in some doubt; see the notes after the results.", "structure": {"cell": {"a": 3.382, "c": 13.03}, "sites": [["Ta", "1a", 0, 0, 0], ["Mo", "1d", "1/3", "2/3", 0.5], ["Se", "2g", 0, 0, 0.3748], ["Se", "2h", "1/3", "2/3", 0.1296]], "relaxed_in": "r²SCAN+rVV10", "starting_structure": "a calculated one from the Open Quantum Materials Database"}, "values": {"unscreened_plasma_energy_of_free_electrons_eV": 1.67, "least_unscreened_plasma_energy_over_polarisations_eV": 0.47, "polarisation_of_plasmon_and_onset": "across c", "lowest_plasmon_eV": 21.28, "interband_onset_eV": 1.1, "reflectance_percent": {"450 nm": 41, "550 nm": 37, "633 nm": 35, "650 nm": 35}, "permittivity_at_633_nm": {"ε1": 14, "ε2": 5.5}, "interband_ε2": {"0.5 eV": 2.7, "0.75 eV": 0.73, "1 eV": 0.65, "1.25 eV": 3.4, "1.5 eV": 5.1, "2 eV": 5.5, "3 eV": 11, "5 eV": 11}, "colour_CIELAB": {"L*": 68, "a*": -3, "b*": -5, "C*": 6}, "sunlight_absorbed_by_an_opaque_piece_percent": 65, "daylight_through_a_10_nm_film_percent": 41, "width_of_hyperbolic_range_eV": 0.14, "absorption_of_a_small_sphere_in_water_um2_per_um3": {"400 to 700 nm": 6.4, "700 to 1350 nm": 1.8}, "mean_interband_ε2_from_800_to_2500_nm": 2.4}, "ground_state": {"method": "r²SCAN+rVV10", "program": "dft", "energy_above_hull_meV_per_atom": 18, "magnetic_order": "ferromagnetic", "kind_of_order_is_decided_in_this_method": false}, "notes_on_the_results": {"notes": ["The free electrons' plasma energy is 1.67 eV (2.0 across c and 0.5 along c). The plasmon is given for light polarised across c, where the crystal conducts best. That polarisation's ε₁ first rises through zero at 0.52 eV, but with an ε₂ of 3.3 that is too damped to count as a plasmon. With such a loss a zero counts only if its width is under a fifth of its energy, and this one's width is 0.12 eV, which depends on the assumed damping. The lowest zero that is sharp, or has little loss, is the plasmon at 21.28 eV.", "Up to 8 eV, the mean ε₂ of the transitions between bands has local peaks of 2.8 at 0.6 eV, 15 at 2.6 eV, 17 at 4.6 eV and 12 at 5.6 eV. For light polarised across c, the ε₂ of the transitions between bands first reaches 1 at 1.10 eV. A clear window, in which it stays under 1 just above the plasmon, is looked for only where the plasmon lies under 5 eV.", "At 633 nm, by axis, ε is 16 + 7.3i across c and 10 + 1.8i along c. Depending on the polarisation, it reflects 39% across c and 27% along c, a contrast of 11 points by the unrounded values.", "Between 0.5 and 5 eV, a small sphere of it in water absorbs with its most prominent peak at 3.60 eV, where its cross-section for each volume is 17 μm² per μm³ and ε is 5.7 + 11i for the polarisation that absorbs most. By 5 eV that cross-section has risen further, to 39. The sphere's plasmon needs ε₁ near −3.5 and a small ε₂.", "From 0.3 eV, the lowest energy that is looked at, to 0.44 eV the crystal is hyperbolic: ε₁ is negative for one polarisation and positive for another, and in both larger in size than ε₂. The loss matters least at 0.30 eV, where ε is −26 + 14i across c and 12 + 0.92i along c. Its upper end is set by the negative ε₁, and just beyond it ε is −4.4 + 4.6i across c.", "The remaining notes are on the crystal's structure and ground state.", "The crystal lies 18 meV per atom above another structure of this formula, one from our own calculations in space group Pm.", "The magnetic order is undecided, since the lowest states are too close to rank with confidence. DFT often gives a metal weak moments that the real one lacks, so this one's may not be real."]}, "run_times": {"this_property": ["r²SCAN+rVV10 single point with independent-particle optics (6 atoms, 900 k-points, 94 bands, k·p interpolation between the k-points, spin-polarised): 2.4 min on 4 vCPUs (AMD EPYC)."]}}